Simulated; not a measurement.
{"series": "A molecule breaks one of a surface atom's bonds (the etchant: HF; the proton's relay: none; the atom's end groups: (NH₂); the atom's bonds to the solid: 3; the kind of bond: an end group's)", "what_changes": "the surface and its site", "about": "These values are gathered from the members' own records, and the series may have further members that aren't given here. A pair of members is compared in the methods that have both. The methods disagree on it if two put it in opposite orders, each by more than any stated margin, and it's otherwise too close to tell if one is within that margin. Signs are counted likewise. A percentage is null where the mean size is within the margin. Agreement between methods doesn't show that they're right.", "quantities": [{"quantity": "the barrier from the lowest earlier minimum on the surface to the saddle, in eV", "methods_and_checks": [{"for": ["Si(100)-(2×1), with one NH₂ and one H on each dimer, and every NH₂ on the same side of the row; site 1; (*Si)₂(*SiH)Si(NH₂); bond to NH₂", "amorphous Si₃N₄ with 4.3 NH₂ and 4.3 NH per nm²; site 3; (*N)₃Si(NH₂); bond to NH₂", "α-cristobalite SiO₂(101) with 4.9 NH₂ per nm²; site 1; (*O)₃Si(NH₂); bond to NH₂", "α-cristobalite SiO₂(101) with 4.9 single silanols per nm²; site 1; (*O)₃Si(NH₂); bond to NH₂", "β-Si₃N₄(10-10) with 4.5 NH₂ and 4.5 NH per nm²; site 1; (*N)₃Si(NH₂); bond to NH₂"], "about": "Plane-wave PAW DFT on slabs in VASP 6.6.1, with no zero-point terms. A learned potential proposed the structures, r²SCAN+rVV10 converged them, and any other method is a single point on those. Where 17 saddles from the same search were set against experiments, mostly for small molecules on silicon and metals, r²SCAN+rVV10's energy from the gas was off by 0.38 eV on average (70% of their mean size), and too low in 16. Against seven measured activation energies of eliminations from silanes, halodisilanes and germanes in the gas, r²SCAN+rVV10 with zero-point terms was off by 0.18 eV on average (8%), and missed our mark on the changes between like reactions (0.28 eV off, or about 100% of their mean size). On those molecules ωB97M-V (7%) and CCSD(T) (5%) met our marks. The highest step of one atom's removal didn't predict the measured activation energies of eight whole etches of Si and SiO₂, and missed our mark. Three of those, all by halogens or their atoms, had a stage for which no path to a stable product was found, and the other five were off by 0.8 eV on average (about 80%). These checks, and any counts of repeated searches, are from calculations in our DFT code, another code. The quickest 26 of 28 steps that were searched afresh in both codes had the same sort of outcome, though in one a search found only a part of the path. Their r²SCAN+rVV10 barriers and other energies differed by a mean 0.018 eV (under 2%), and by at most 0.05 eV but for two reaction energies (0.13 and 0.28 eV), whose searches probably found different products. The other 2 weren't compared. RPBE has no dispersion term, so can put a state that dispersion binds, as it does a large adsorbed molecule, far too high. The methods' agreement is therefore also counted without it. A value “on a cluster” is a hybrid's on the slab, corrected to the named method on a cluster that is cut from it, and so isn't independent of that hybrid's."}, {"for": ["amorphous Si₂N₂O with 1.7 NH₂, 3.4 OH and 3.4 NH per nm²; site 2; (*N)(*O)₂Si(NH₂); bond to NH₂", "amorphous Si₃N₄ with 4.3 NH₂ and 4.3 NH per nm²; site 1; (*N)₃Si(NH₂); bond to NH₂", "amorphous Si₃N₄ with 4.3 NH₂ and 4.3 NH per nm²; site 2; (*N)₂(*NH)Si(NH₂); bond to NH₂"], "about": "Plane-wave PAW DFT on slabs in VASP 6.6.1, with no zero-point terms. A learned potential proposed the structures, r²SCAN+rVV10 converged them, and any other method is a single point on those. Where 17 saddles from the same search were set against experiments, mostly for small molecules on silicon and metals, r²SCAN+rVV10's energy from the gas was off by 0.38 eV on average (70% of their mean size), and too low in 16. Against seven measured activation energies of eliminations from silanes, halodisilanes and germanes in the gas, r²SCAN+rVV10 with zero-point terms was off by 0.18 eV on average (8%), and missed our mark on the changes between like reactions (0.28 eV off, or about 100% of their mean size). On those molecules ωB97M-V (7%) and CCSD(T) (5%) met our marks. The highest step of one atom's removal didn't predict the measured activation energies of eight whole etches of Si and SiO₂, and missed our mark. Three of those, all by halogens or their atoms, had a stage for which no path to a stable product was found, and the other five were off by 0.8 eV on average (about 80%). These checks, and any counts of repeated searches, are from calculations in our DFT code, another code. The quickest 26 of 28 steps that were searched afresh in both codes had the same sort of outcome, though in one a search found only a part of the path. Their r²SCAN+rVV10 barriers and other energies differed by a mean 0.018 eV (under 2%), and by at most 0.05 eV but for two reaction energies (0.13 and 0.28 eV), whose searches probably found different products. The other 2 weren't compared. RPBE has no dispersion term, so can put a state that dispersion binds, as it does a large adsorbed molecule, far too high. The methods' agreement is therefore also counted without it."}], "members": [{"member": "Si(100)-(2×1), with one NH₂ and one H on each dimer, and every NH₂ on the same side of the row; site 1; (*Si)₂(*SiH)Si(NH₂); bond to NH₂", "r²SCAN+rVV10": 0.4, "CCSD(T) on a cluster": 0.51, "HSE06-D3(BJ)": 0.48, "rev-vdW-DF2": 0.33, "RPBE": 0.54, "ωB97M-V on a cluster": 0.39}, {"member": "amorphous Si₂N₂O with 1.7 NH₂, 3.4 OH and 3.4 NH per nm²; site 2; (*N)(*O)₂Si(NH₂); bond to NH₂", "note": "Its own record lists a doubt.", "r²SCAN+rVV10": 0.58, "HSE06-D3(BJ)": 0.68, "rev-vdW-DF2": 0.56, "RPBE": 0.74}, {"member": "amorphous Si₃N₄ with 4.3 NH₂ and 4.3 NH per nm²; site 1; (*N)₃Si(NH₂); bond to NH₂", "note": "Its own record lists a doubt.", "r²SCAN+rVV10": 1.12, "HSE06-D3(BJ)": 1.14, "rev-vdW-DF2": 1.03, "RPBE": 1.11}, {"member": "amorphous Si₃N₄ with 4.3 NH₂ and 4.3 NH per nm²; site 2; (*N)₂(*NH)Si(NH₂); bond to NH₂", "note": "Its own record lists a doubt. In its adsorbed complex a proton is shared or has passed to a base.", "r²SCAN+rVV10": 1.05, "HSE06-D3(BJ)": 1.08, "rev-vdW-DF2": 1.03, "RPBE": 1.06}, {"member": "amorphous Si₃N₄ with 4.3 NH₂ and 4.3 NH per nm²; site 3; (*N)₃Si(NH₂); bond to NH₂", "note": "Its own record lists a doubt.", "r²SCAN+rVV10": 1.02, "CCSD(T) on a cluster": 1.11, "HSE06-D3(BJ)": 1.12, "rev-vdW-DF2": 0.97, "RPBE": 1.16, "ωB97M-V on a cluster": 1.02}, {"member": "α-cristobalite SiO₂(101) with 4.9 NH₂ per nm²; site 1; (*O)₃Si(NH₂); bond to NH₂", "note": "Its own record lists a doubt.", "r²SCAN+rVV10": 0.91, "CCSD(T) on a cluster": 1.07, "HSE06-D3(BJ)": 1.0, "rev-vdW-DF2": 0.86, "RPBE": 1.0, "ωB97M-V on a cluster": 0.97}, {"member": "α-cristobalite SiO₂(101) with 4.9 single silanols per nm²; site 1; (*O)₃Si(NH₂); bond to NH₂", "r²SCAN+rVV10": 0.98, "HSE06-D3(BJ)": 1.04, "rev-vdW-DF2": 0.9, "RPBE": 1.02, "ωB97M-V on a cluster": 0.94}, {"member": "β-Si₃N₄(10-10) with 4.5 NH₂ and 4.5 NH per nm²; site 1; (*N)₃Si(NH₂); bond to NH₂", "note": "Only a later part of the step has a saddle."}], "agreement": {"margin": 0.03, "all methods but CCSD(T) on a cluster and RPBE and ωB97M-V on a cluster": {"on_each_member's_sign": {"agree": 7, "disagree": 0}, "on_each_pair's_order": {"agree": 18, "disagree": 1, "too_close_to_tell": 2}}, "all methods": {"on_each_member's_sign": {"agree": 7, "disagree": 0}, "on_each_pair's_order": {"agree": 17, "disagree": 2, "too_close_to_tell": 2}}, "HSE06-D3(BJ) against r²SCAN+rVV10": {"on_each_member's_sign": {"agree": 7, "disagree": 0}, "on_each_pair's_order": {"agree": 19, "disagree": 0, "too_close_to_tell": 2}, "mean_difference": 0.0686, "mean_absolute_difference_as_percent_of_the_mean_size": 7.9, "mean_absolute_difference_in_changes_between_members_as_percent_of_their_mean_size": 12.8}, "rev-vdW-DF2 against r²SCAN+rVV10": {"on_each_member's_sign": {"agree": 7, "disagree": 0}, "on_each_pair's_order": {"agree": 19, "disagree": 0, "too_close_to_tell": 2}, "mean_difference": -0.0543, "mean_absolute_difference_as_percent_of_the_mean_size": 6.3, "mean_absolute_difference_in_changes_between_members_as_percent_of_their_mean_size": 10.9}, "RPBE against r²SCAN+rVV10": {"on_each_member's_sign": {"agree": 7, "disagree": 0}, "on_each_pair's_order": {"agree": 18, "disagree": 1, "too_close_to_tell": 2}, "mean_difference": 0.0814, "mean_absolute_difference_as_percent_of_the_mean_size": 9.7, "mean_absolute_difference_in_changes_between_members_as_percent_of_their_mean_size": 27.1}, "ωB97M-V on a cluster against r²SCAN+rVV10": {"on_each_member's_sign": {"agree": 4, "disagree": 0}, "on_each_pair's_order": {"agree": 5, "disagree": 0, "too_close_to_tell": 1}, "mean_difference": 0.0025, "mean_absolute_difference_as_percent_of_the_mean_size": 3.3, "mean_absolute_difference_in_changes_between_members_as_percent_of_their_mean_size": 16.1}, "CCSD(T) on a cluster against r²SCAN+rVV10": {"on_each_member's_sign": {"agree": 3, "disagree": 0}, "on_each_pair's_order": {"agree": 3, "disagree": 0}, "mean_difference": 0.12, "mean_absolute_difference_as_percent_of_the_mean_size": 15.5, "mean_absolute_difference_in_changes_between_members_as_percent_of_their_mean_size": 11.3}}}, {"quantity": "the largest rise on the whole way from the reactants to the products, any desorption included, in eV", "methods_and_checks": [{"for": ["Si(100)-(2×1), with one NH₂ and one H on each dimer, and every NH₂ on the same side of the row; site 1; (*Si)₂(*SiH)Si(NH₂); bond to NH₂", "amorphous Si₃N₄ with 4.3 NH₂ and 4.3 NH per nm²; site 3; (*N)₃Si(NH₂); bond to NH₂", "α-cristobalite SiO₂(101) with 4.9 NH₂ per nm²; site 1; (*O)₃Si(NH₂); bond to NH₂", "α-cristobalite SiO₂(101) with 4.9 single silanols per nm²; site 1; (*O)₃Si(NH₂); bond to NH₂", "β-Si₃N₄(10-10) with 4.5 NH₂ and 4.5 NH per nm²; site 1; (*N)₃Si(NH₂); bond to NH₂"], "about": "Plane-wave PAW DFT on slabs in VASP 6.6.1, with no zero-point terms. A learned potential proposed the structures, r²SCAN+rVV10 converged them, and any other method is a single point on those. Where 17 saddles from the same search were set against experiments, mostly for small molecules on silicon and metals, r²SCAN+rVV10's energy from the gas was off by 0.38 eV on average (70% of their mean size), and too low in 16. Against seven measured activation energies of eliminations from silanes, halodisilanes and germanes in the gas, r²SCAN+rVV10 with zero-point terms was off by 0.18 eV on average (8%), and missed our mark on the changes between like reactions (0.28 eV off, or about 100% of their mean size). On those molecules ωB97M-V (7%) and CCSD(T) (5%) met our marks. The highest step of one atom's removal didn't predict the measured activation energies of eight whole etches of Si and SiO₂, and missed our mark. Three of those, all by halogens or their atoms, had a stage for which no path to a stable product was found, and the other five were off by 0.8 eV on average (about 80%). These checks, and any counts of repeated searches, are from calculations in our DFT code, another code. The quickest 26 of 28 steps that were searched afresh in both codes had the same sort of outcome, though in one a search found only a part of the path. Their r²SCAN+rVV10 barriers and other energies differed by a mean 0.018 eV (under 2%), and by at most 0.05 eV but for two reaction energies (0.13 and 0.28 eV), whose searches probably found different products. The other 2 weren't compared. RPBE has no dispersion term, so can put a state that dispersion binds, as it does a large adsorbed molecule, far too high. The methods' agreement is therefore also counted without it. A value “on a cluster” is a hybrid's on the slab, corrected to the named method on a cluster that is cut from it, and so isn't independent of that hybrid's."}, {"for": ["amorphous Si₂N₂O with 1.7 NH₂, 3.4 OH and 3.4 NH per nm²; site 2; (*N)(*O)₂Si(NH₂); bond to NH₂", "amorphous Si₃N₄ with 4.3 NH₂ and 4.3 NH per nm²; site 1; (*N)₃Si(NH₂); bond to NH₂", "amorphous Si₃N₄ with 4.3 NH₂ and 4.3 NH per nm²; site 2; (*N)₂(*NH)Si(NH₂); bond to NH₂"], "about": "Plane-wave PAW DFT on slabs in VASP 6.6.1, with no zero-point terms. A learned potential proposed the structures, r²SCAN+rVV10 converged them, and any other method is a single point on those. Where 17 saddles from the same search were set against experiments, mostly for small molecules on silicon and metals, r²SCAN+rVV10's energy from the gas was off by 0.38 eV on average (70% of their mean size), and too low in 16. Against seven measured activation energies of eliminations from silanes, halodisilanes and germanes in the gas, r²SCAN+rVV10 with zero-point terms was off by 0.18 eV on average (8%), and missed our mark on the changes between like reactions (0.28 eV off, or about 100% of their mean size). On those molecules ωB97M-V (7%) and CCSD(T) (5%) met our marks. The highest step of one atom's removal didn't predict the measured activation energies of eight whole etches of Si and SiO₂, and missed our mark. Three of those, all by halogens or their atoms, had a stage for which no path to a stable product was found, and the other five were off by 0.8 eV on average (about 80%). These checks, and any counts of repeated searches, are from calculations in our DFT code, another code. The quickest 26 of 28 steps that were searched afresh in both codes had the same sort of outcome, though in one a search found only a part of the path. Their r²SCAN+rVV10 barriers and other energies differed by a mean 0.018 eV (under 2%), and by at most 0.05 eV but for two reaction energies (0.13 and 0.28 eV), whose searches probably found different products. The other 2 weren't compared. RPBE has no dispersion term, so can put a state that dispersion binds, as it does a large adsorbed molecule, far too high. The methods' agreement is therefore also counted without it."}], "members": [{"member": "Si(100)-(2×1), with one NH₂ and one H on each dimer, and every NH₂ on the same side of the row; site 1; (*Si)₂(*SiH)Si(NH₂); bond to NH₂", "r²SCAN+rVV10": 0.4, "CCSD(T) on a cluster": 0.51, "HSE06-D3(BJ)": 0.48, "rev-vdW-DF2": 0.33, "RPBE": 0.54, "ωB97M-V on a cluster": 0.39}, {"member": "amorphous Si₂N₂O with 1.7 NH₂, 3.4 OH and 3.4 NH per nm²; site 2; (*N)(*O)₂Si(NH₂); bond to NH₂", "note": "Its own record lists a doubt.", "r²SCAN+rVV10": 0.58, "HSE06-D3(BJ)": 0.68, "rev-vdW-DF2": 0.56, "RPBE": 0.74}, {"member": "amorphous Si₃N₄ with 4.3 NH₂ and 4.3 NH per nm²; site 1; (*N)₃Si(NH₂); bond to NH₂", "note": "Its own record lists a doubt.", "r²SCAN+rVV10": 1.12, "HSE06-D3(BJ)": 1.14, "rev-vdW-DF2": 1.03, "RPBE": 1.11}, {"member": "amorphous Si₃N₄ with 4.3 NH₂ and 4.3 NH per nm²; site 2; (*N)₂(*NH)Si(NH₂); bond to NH₂", "note": "Its own record lists a doubt. In its adsorbed complex a proton is shared or has passed to a base.", "r²SCAN+rVV10": 1.05, "HSE06-D3(BJ)": 1.08, "rev-vdW-DF2": 1.03, "RPBE": 1.06}, {"member": "amorphous Si₃N₄ with 4.3 NH₂ and 4.3 NH per nm²; site 3; (*N)₃Si(NH₂); bond to NH₂", "note": "Its own record lists a doubt.", "r²SCAN+rVV10": 1.02, "CCSD(T) on a cluster": 1.11, "HSE06-D3(BJ)": 1.12, "rev-vdW-DF2": 0.97, "RPBE": 1.16, "ωB97M-V on a cluster": 1.02}, {"member": "α-cristobalite SiO₂(101) with 4.9 NH₂ per nm²; site 1; (*O)₃Si(NH₂); bond to NH₂", "note": "Its own record lists a doubt.", "r²SCAN+rVV10": 0.91, "CCSD(T) on a cluster": 1.07, "HSE06-D3(BJ)": 1.0, "rev-vdW-DF2": 0.86, "RPBE": 1.0, "ωB97M-V on a cluster": 0.97}, {"member": "α-cristobalite SiO₂(101) with 4.9 single silanols per nm²; site 1; (*O)₃Si(NH₂); bond to NH₂", "r²SCAN+rVV10": 0.98, "HSE06-D3(BJ)": 1.04, "rev-vdW-DF2": 0.9, "RPBE": 1.02, "ωB97M-V on a cluster": 0.94}, {"member": "β-Si₃N₄(10-10) with 4.5 NH₂ and 4.5 NH per nm²; site 1; (*N)₃Si(NH₂); bond to NH₂", "note": "Only a later part of the step has a saddle."}], "agreement": {"margin": 0.03, "all methods but CCSD(T) on a cluster and RPBE and ωB97M-V on a cluster": {"on_each_member's_sign": {"agree": 7, "disagree": 0}, "on_each_pair's_order": {"agree": 18, "disagree": 1, "too_close_to_tell": 2}}, "all methods": {"on_each_member's_sign": {"agree": 7, "disagree": 0}, "on_each_pair's_order": {"agree": 17, "disagree": 2, "too_close_to_tell": 2}}, "HSE06-D3(BJ) against r²SCAN+rVV10": {"on_each_member's_sign": {"agree": 7, "disagree": 0}, "on_each_pair's_order": {"agree": 19, "disagree": 0, "too_close_to_tell": 2}, "mean_difference": 0.0686, "mean_absolute_difference_as_percent_of_the_mean_size": 7.9, "mean_absolute_difference_in_changes_between_members_as_percent_of_their_mean_size": 12.8}, "rev-vdW-DF2 against r²SCAN+rVV10": {"on_each_member's_sign": {"agree": 7, "disagree": 0}, "on_each_pair's_order": {"agree": 19, "disagree": 0, "too_close_to_tell": 2}, "mean_difference": -0.0543, "mean_absolute_difference_as_percent_of_the_mean_size": 6.3, "mean_absolute_difference_in_changes_between_members_as_percent_of_their_mean_size": 10.9}, "RPBE against r²SCAN+rVV10": {"on_each_member's_sign": {"agree": 7, "disagree": 0}, "on_each_pair's_order": {"agree": 18, "disagree": 1, "too_close_to_tell": 2}, "mean_difference": 0.0814, "mean_absolute_difference_as_percent_of_the_mean_size": 9.7, "mean_absolute_difference_in_changes_between_members_as_percent_of_their_mean_size": 27.1}, "ωB97M-V on a cluster against r²SCAN+rVV10": {"on_each_member's_sign": {"agree": 4, "disagree": 0}, "on_each_pair's_order": {"agree": 5, "disagree": 0, "too_close_to_tell": 1}, "mean_difference": 0.0025, "mean_absolute_difference_as_percent_of_the_mean_size": 3.3, "mean_absolute_difference_in_changes_between_members_as_percent_of_their_mean_size": 16.1}, "CCSD(T) on a cluster against r²SCAN+rVV10": {"on_each_member's_sign": {"agree": 3, "disagree": 0}, "on_each_pair's_order": {"agree": 3, "disagree": 0}, "mean_difference": 0.12, "mean_absolute_difference_as_percent_of_the_mean_size": 15.5, "mean_absolute_difference_in_changes_between_members_as_percent_of_their_mean_size": 11.3}}}, {"quantity": "the saddle's energy from the gas, in eV", "methods_and_checks": [{"for": ["Si(100)-(2×1), with one NH₂ and one H on each dimer, and every NH₂ on the same side of the row; site 1; (*Si)₂(*SiH)Si(NH₂); bond to NH₂", "amorphous Si₃N₄ with 4.3 NH₂ and 4.3 NH per nm²; site 3; (*N)₃Si(NH₂); bond to NH₂", "α-cristobalite SiO₂(101) with 4.9 NH₂ per nm²; site 1; (*O)₃Si(NH₂); bond to NH₂", "α-cristobalite SiO₂(101) with 4.9 single silanols per nm²; site 1; (*O)₃Si(NH₂); bond to NH₂", "β-Si₃N₄(10-10) with 4.5 NH₂ and 4.5 NH per nm²; site 1; (*N)₃Si(NH₂); bond to NH₂"], "about": "Plane-wave PAW DFT on slabs in VASP 6.6.1, with no zero-point terms. A learned potential proposed the structures, r²SCAN+rVV10 converged them, and any other method is a single point on those. Where 17 saddles from the same search were set against experiments, mostly for small molecules on silicon and metals, r²SCAN+rVV10's energy from the gas was off by 0.38 eV on average (70% of their mean size), and too low in 16. Against seven measured activation energies of eliminations from silanes, halodisilanes and germanes in the gas, r²SCAN+rVV10 with zero-point terms was off by 0.18 eV on average (8%), and missed our mark on the changes between like reactions (0.28 eV off, or about 100% of their mean size). On those molecules ωB97M-V (7%) and CCSD(T) (5%) met our marks. The highest step of one atom's removal didn't predict the measured activation energies of eight whole etches of Si and SiO₂, and missed our mark. Three of those, all by halogens or their atoms, had a stage for which no path to a stable product was found, and the other five were off by 0.8 eV on average (about 80%). These checks, and any counts of repeated searches, are from calculations in our DFT code, another code. The quickest 26 of 28 steps that were searched afresh in both codes had the same sort of outcome, though in one a search found only a part of the path. Their r²SCAN+rVV10 barriers and other energies differed by a mean 0.018 eV (under 2%), and by at most 0.05 eV but for two reaction energies (0.13 and 0.28 eV), whose searches probably found different products. The other 2 weren't compared. RPBE has no dispersion term, so can put a state that dispersion binds, as it does a large adsorbed molecule, far too high. The methods' agreement is therefore also counted without it. A value “on a cluster” is a hybrid's on the slab, corrected to the named method on a cluster that is cut from it, and so isn't independent of that hybrid's."}, {"for": ["amorphous Si₂N₂O with 1.7 NH₂, 3.4 OH and 3.4 NH per nm²; site 2; (*N)(*O)₂Si(NH₂); bond to NH₂", "amorphous Si₃N₄ with 4.3 NH₂ and 4.3 NH per nm²; site 1; (*N)₃Si(NH₂); bond to NH₂", "amorphous Si₃N₄ with 4.3 NH₂ and 4.3 NH per nm²; site 2; (*N)₂(*NH)Si(NH₂); bond to NH₂"], "about": "Plane-wave PAW DFT on slabs in VASP 6.6.1, with no zero-point terms. A learned potential proposed the structures, r²SCAN+rVV10 converged them, and any other method is a single point on those. Where 17 saddles from the same search were set against experiments, mostly for small molecules on silicon and metals, r²SCAN+rVV10's energy from the gas was off by 0.38 eV on average (70% of their mean size), and too low in 16. Against seven measured activation energies of eliminations from silanes, halodisilanes and germanes in the gas, r²SCAN+rVV10 with zero-point terms was off by 0.18 eV on average (8%), and missed our mark on the changes between like reactions (0.28 eV off, or about 100% of their mean size). On those molecules ωB97M-V (7%) and CCSD(T) (5%) met our marks. The highest step of one atom's removal didn't predict the measured activation energies of eight whole etches of Si and SiO₂, and missed our mark. Three of those, all by halogens or their atoms, had a stage for which no path to a stable product was found, and the other five were off by 0.8 eV on average (about 80%). These checks, and any counts of repeated searches, are from calculations in our DFT code, another code. The quickest 26 of 28 steps that were searched afresh in both codes had the same sort of outcome, though in one a search found only a part of the path. Their r²SCAN+rVV10 barriers and other energies differed by a mean 0.018 eV (under 2%), and by at most 0.05 eV but for two reaction energies (0.13 and 0.28 eV), whose searches probably found different products. The other 2 weren't compared. RPBE has no dispersion term, so can put a state that dispersion binds, as it does a large adsorbed molecule, far too high. The methods' agreement is therefore also counted without it."}], "members": [{"member": "Si(100)-(2×1), with one NH₂ and one H on each dimer, and every NH₂ on the same side of the row; site 1; (*Si)₂(*SiH)Si(NH₂); bond to NH₂", "r²SCAN+rVV10": -0.41, "CCSD(T) on a cluster": -0.14, "HSE06-D3(BJ)": -0.26, "rev-vdW-DF2": -0.44, "RPBE": 0.05, "ωB97M-V on a cluster": -0.3}, {"member": "amorphous Si₂N₂O with 1.7 NH₂, 3.4 OH and 3.4 NH per nm²; site 2; (*N)(*O)₂Si(NH₂); bond to NH₂", "note": "Its own record lists a doubt.", "r²SCAN+rVV10": -0.41, "HSE06-D3(BJ)": -0.24, "rev-vdW-DF2": -0.38, "RPBE": 0.13}, {"member": "amorphous Si₃N₄ with 4.3 NH₂ and 4.3 NH per nm²; site 1; (*N)₃Si(NH₂); bond to NH₂", "note": "Its own record lists a doubt.", "r²SCAN+rVV10": 0.11, "HSE06-D3(BJ)": 0.21, "rev-vdW-DF2": 0.05, "RPBE": 0.47}, {"member": "amorphous Si₃N₄ with 4.3 NH₂ and 4.3 NH per nm²; site 2; (*N)₂(*NH)Si(NH₂); bond to NH₂", "note": "Its own record lists a doubt. In its adsorbed complex a proton is shared or has passed to a base.", "r²SCAN+rVV10": 0.11, "HSE06-D3(BJ)": 0.22, "rev-vdW-DF2": 0.11, "RPBE": 0.51}, {"member": "amorphous Si₃N₄ with 4.3 NH₂ and 4.3 NH per nm²; site 3; (*N)₃Si(NH₂); bond to NH₂", "note": "Its own record lists a doubt.", "r²SCAN+rVV10": 0.01, "CCSD(T) on a cluster": 0.27, "HSE06-D3(BJ)": 0.17, "rev-vdW-DF2": 0.0, "RPBE": 0.52, "ωB97M-V on a cluster": 0.14}, {"member": "α-cristobalite SiO₂(101) with 4.9 NH₂ per nm²; site 1; (*O)₃Si(NH₂); bond to NH₂", "note": "Its own record lists a doubt.", "r²SCAN+rVV10": 0.22, "CCSD(T) on a cluster": 0.49, "HSE06-D3(BJ)": 0.34, "rev-vdW-DF2": 0.21, "RPBE": 0.53, "ωB97M-V on a cluster": 0.36}, {"member": "α-cristobalite SiO₂(101) with 4.9 single silanols per nm²; site 1; (*O)₃Si(NH₂); bond to NH₂", "r²SCAN+rVV10": 0.11, "HSE06-D3(BJ)": 0.23, "rev-vdW-DF2": 0.09, "RPBE": 0.44, "ωB97M-V on a cluster": 0.22}, {"member": "β-Si₃N₄(10-10) with 4.5 NH₂ and 4.5 NH per nm²; site 1; (*N)₃Si(NH₂); bond to NH₂", "note": "Only a later part of the step has a saddle."}], "agreement": {"margin": 0.03, "all methods but CCSD(T) on a cluster and RPBE and ωB97M-V on a cluster": {"on_each_member's_sign": {"agree": 6, "disagree": 0, "too_close_to_tell": 1}, "on_each_pair's_order": {"agree": 17, "disagree": 0, "too_close_to_tell": 4}}, "all methods": {"on_each_member's_sign": {"agree": 4, "disagree": 2, "too_close_to_tell": 1}, "on_each_pair's_order": {"agree": 12, "disagree": 2, "too_close_to_tell": 7}}, "HSE06-D3(BJ) against r²SCAN+rVV10": {"on_each_member's_sign": {"agree": 6, "disagree": 0, "too_close_to_tell": 1}, "on_each_pair's_order": {"agree": 17, "disagree": 0, "too_close_to_tell": 4}, "mean_difference": 0.133, "mean_absolute_difference_as_percent_of_the_mean_size": 67.4, "mean_absolute_difference_in_changes_between_members_as_percent_of_their_mean_size": 11.2}, "rev-vdW-DF2 against r²SCAN+rVV10": {"on_each_member's_sign": {"agree": 6, "disagree": 0, "too_close_to_tell": 1}, "on_each_pair's_order": {"agree": 17, "disagree": 0, "too_close_to_tell": 4}, "mean_difference": -0.0143, "mean_absolute_difference_as_percent_of_the_mean_size": 11.6, "mean_absolute_difference_in_changes_between_members_as_percent_of_their_mean_size": 11.2}, "RPBE against r²SCAN+rVV10": {"on_each_member's_sign": {"agree": 4, "disagree": 2, "too_close_to_tell": 1}, "on_each_pair's_order": {"agree": 12, "disagree": 2, "too_close_to_tell": 7}, "mean_difference": 0.416, "mean_absolute_difference_as_percent_of_the_mean_size": 210.9, "mean_absolute_difference_in_changes_between_members_as_percent_of_their_mean_size": 38.0}, "ωB97M-V on a cluster against r²SCAN+rVV10": {"on_each_member's_sign": {"agree": 3, "disagree": 0, "too_close_to_tell": 1}, "on_each_pair's_order": {"agree": 6, "disagree": 0}, "mean_difference": 0.122, "mean_absolute_difference_as_percent_of_the_mean_size": 65.3, "mean_absolute_difference_in_changes_between_members_as_percent_of_their_mean_size": 5.5}, "CCSD(T) on a cluster against r²SCAN+rVV10": {"on_each_member's_sign": {"agree": 2, "disagree": 0, "too_close_to_tell": 1}, "on_each_pair's_order": {"agree": 3, "disagree": 0}, "mean_difference": 0.267, "mean_absolute_difference_as_percent_of_the_mean_size": 125.0, "mean_absolute_difference_in_changes_between_members_as_percent_of_their_mean_size": 1.6}}}, {"quantity": "the adsorption energy, in eV", "methods_and_checks": [{"for": ["Si(100)-(2×1), with one NH₂ and one H on each dimer, and every NH₂ on the same side of the row; site 1; (*Si)₂(*SiH)Si(NH₂); bond to NH₂", "amorphous Si₃N₄ with 4.3 NH₂ and 4.3 NH per nm²; site 3; (*N)₃Si(NH₂); bond to NH₂", "α-cristobalite SiO₂(101) with 4.9 NH₂ per nm²; site 1; (*O)₃Si(NH₂); bond to NH₂", "α-cristobalite SiO₂(101) with 4.9 single silanols per nm²; site 1; (*O)₃Si(NH₂); bond to NH₂", "β-Si₃N₄(10-10) with 4.5 NH₂ and 4.5 NH per nm²; site 1; (*N)₃Si(NH₂); bond to NH₂"], "about": "Plane-wave PAW DFT on slabs in VASP 6.6.1, with no zero-point terms. A learned potential proposed the structures, r²SCAN+rVV10 converged them, and any other method is a single point on those. Where 17 saddles from the same search were set against experiments, mostly for small molecules on silicon and metals, r²SCAN+rVV10's energy from the gas was off by 0.38 eV on average (70% of their mean size), and too low in 16. Against seven measured activation energies of eliminations from silanes, halodisilanes and germanes in the gas, r²SCAN+rVV10 with zero-point terms was off by 0.18 eV on average (8%), and missed our mark on the changes between like reactions (0.28 eV off, or about 100% of their mean size). On those molecules ωB97M-V (7%) and CCSD(T) (5%) met our marks. The highest step of one atom's removal didn't predict the measured activation energies of eight whole etches of Si and SiO₂, and missed our mark. Three of those, all by halogens or their atoms, had a stage for which no path to a stable product was found, and the other five were off by 0.8 eV on average (about 80%). These checks, and any counts of repeated searches, are from calculations in our DFT code, another code. The quickest 26 of 28 steps that were searched afresh in both codes had the same sort of outcome, though in one a search found only a part of the path. Their r²SCAN+rVV10 barriers and other energies differed by a mean 0.018 eV (under 2%), and by at most 0.05 eV but for two reaction energies (0.13 and 0.28 eV), whose searches probably found different products. The other 2 weren't compared. RPBE has no dispersion term, so can put a state that dispersion binds, as it does a large adsorbed molecule, far too high. The methods' agreement is therefore also counted without it. A value “on a cluster” is a hybrid's on the slab, corrected to the named method on a cluster that is cut from it, and so isn't independent of that hybrid's."}, {"for": ["amorphous Si₂N₂O with 1.7 NH₂, 3.4 OH and 3.4 NH per nm²; site 2; (*N)(*O)₂Si(NH₂); bond to NH₂", "amorphous Si₃N₄ with 4.3 NH₂ and 4.3 NH per nm²; site 1; (*N)₃Si(NH₂); bond to NH₂", "amorphous Si₃N₄ with 4.3 NH₂ and 4.3 NH per nm²; site 2; (*N)₂(*NH)Si(NH₂); bond to NH₂"], "about": "Plane-wave PAW DFT on slabs in VASP 6.6.1, with no zero-point terms. A learned potential proposed the structures, r²SCAN+rVV10 converged them, and any other method is a single point on those. Where 17 saddles from the same search were set against experiments, mostly for small molecules on silicon and metals, r²SCAN+rVV10's energy from the gas was off by 0.38 eV on average (70% of their mean size), and too low in 16. Against seven measured activation energies of eliminations from silanes, halodisilanes and germanes in the gas, r²SCAN+rVV10 with zero-point terms was off by 0.18 eV on average (8%), and missed our mark on the changes between like reactions (0.28 eV off, or about 100% of their mean size). On those molecules ωB97M-V (7%) and CCSD(T) (5%) met our marks. The highest step of one atom's removal didn't predict the measured activation energies of eight whole etches of Si and SiO₂, and missed our mark. Three of those, all by halogens or their atoms, had a stage for which no path to a stable product was found, and the other five were off by 0.8 eV on average (about 80%). These checks, and any counts of repeated searches, are from calculations in our DFT code, another code. The quickest 26 of 28 steps that were searched afresh in both codes had the same sort of outcome, though in one a search found only a part of the path. Their r²SCAN+rVV10 barriers and other energies differed by a mean 0.018 eV (under 2%), and by at most 0.05 eV but for two reaction energies (0.13 and 0.28 eV), whose searches probably found different products. The other 2 weren't compared. RPBE has no dispersion term, so can put a state that dispersion binds, as it does a large adsorbed molecule, far too high. The methods' agreement is therefore also counted without it."}], "members": [{"member": "Si(100)-(2×1), with one NH₂ and one H on each dimer, and every NH₂ on the same side of the row; site 1; (*Si)₂(*SiH)Si(NH₂); bond to NH₂", "r²SCAN+rVV10": -0.8, "CCSD(T) on a cluster": -0.65, "HSE06-D3(BJ)": -0.74, "rev-vdW-DF2": -0.77, "RPBE": -0.48, "ωB97M-V on a cluster": -0.69}, {"member": "amorphous Si₂N₂O with 1.7 NH₂, 3.4 OH and 3.4 NH per nm²; site 2; (*N)(*O)₂Si(NH₂); bond to NH₂", "note": "Its own record lists a doubt.", "r²SCAN+rVV10": -0.99, "HSE06-D3(BJ)": -0.92, "rev-vdW-DF2": -0.94, "RPBE": -0.61}, {"member": "amorphous Si₃N₄ with 4.3 NH₂ and 4.3 NH per nm²; site 1; (*N)₃Si(NH₂); bond to NH₂", "note": "Its own record lists a doubt.", "r²SCAN+rVV10": -1.01, "HSE06-D3(BJ)": -0.94, "rev-vdW-DF2": -0.97, "RPBE": -0.64}, {"member": "amorphous Si₃N₄ with 4.3 NH₂ and 4.3 NH per nm²; site 2; (*N)₂(*NH)Si(NH₂); bond to NH₂", "note": "Its own record lists a doubt. In its adsorbed complex a proton is shared or has passed to a base.", "r²SCAN+rVV10": -0.93, "HSE06-D3(BJ)": -0.86, "rev-vdW-DF2": -0.92, "RPBE": -0.54}, {"member": "amorphous Si₃N₄ with 4.3 NH₂ and 4.3 NH per nm²; site 3; (*N)₃Si(NH₂); bond to NH₂", "note": "Its own record lists a doubt.", "r²SCAN+rVV10": -1.01, "CCSD(T) on a cluster": -0.83, "HSE06-D3(BJ)": -0.94, "rev-vdW-DF2": -0.97, "RPBE": -0.65, "ωB97M-V on a cluster": -0.88}, {"member": "α-cristobalite SiO₂(101) with 4.9 NH₂ per nm²; site 1; (*O)₃Si(NH₂); bond to NH₂", "note": "Its own record lists a doubt.", "r²SCAN+rVV10": -0.7, "CCSD(T) on a cluster": -0.58, "HSE06-D3(BJ)": -0.66, "rev-vdW-DF2": -0.66, "RPBE": -0.47, "ωB97M-V on a cluster": -0.61}, {"member": "α-cristobalite SiO₂(101) with 4.9 single silanols per nm²; site 1; (*O)₃Si(NH₂); bond to NH₂", "r²SCAN+rVV10": -0.87, "HSE06-D3(BJ)": -0.8, "rev-vdW-DF2": -0.81, "RPBE": -0.58, "ωB97M-V on a cluster": -0.72}, {"member": "β-Si₃N₄(10-10) with 4.5 NH₂ and 4.5 NH per nm²; site 1; (*N)₃Si(NH₂); bond to NH₂", "note": "Its own record lists a doubt. Its path starts with one bond already parted, for which no saddle was located.", "r²SCAN+rVV10": -0.88, "CCSD(T) on a cluster": -0.69, "HSE06-D3(BJ)": -0.81, "rev-vdW-DF2": -0.85, "RPBE": -0.53, "ωB97M-V on a cluster": -0.76}], "agreement": {"margin": 0.03, "all methods but CCSD(T) on a cluster and RPBE and ωB97M-V on a cluster": {"on_each_member's_sign": {"agree": 8, "disagree": 0}, "on_each_pair's_order": {"agree": 23, "disagree": 0, "too_close_to_tell": 5}}, "all methods": {"on_each_member's_sign": {"agree": 8, "disagree": 0}, "on_each_pair's_order": {"agree": 18, "disagree": 2, "too_close_to_tell": 8}}, "HSE06-D3(BJ) against r²SCAN+rVV10": {"on_each_member's_sign": {"agree": 8, "disagree": 0}, "on_each_pair's_order": {"agree": 24, "disagree": 0, "too_close_to_tell": 4}, "mean_difference": 0.065, "mean_absolute_difference_as_percent_of_the_mean_size": 7.2, "mean_absolute_difference_in_changes_between_members_as_percent_of_their_mean_size": 7.2}, "rev-vdW-DF2 against r²SCAN+rVV10": {"on_each_member's_sign": {"agree": 8, "disagree": 0}, "on_each_pair's_order": {"agree": 23, "disagree": 0, "too_close_to_tell": 5}, "mean_difference": 0.0375, "mean_absolute_difference_as_percent_of_the_mean_size": 4.2, "mean_absolute_difference_in_changes_between_members_as_percent_of_their_mean_size": 13.2}, "RPBE against r²SCAN+rVV10": {"on_each_member's_sign": {"agree": 8, "disagree": 0}, "on_each_pair's_order": {"agree": 20, "disagree": 1, "too_close_to_tell": 7}, "mean_difference": 0.336, "mean_absolute_difference_as_percent_of_the_mean_size": 37.4, "mean_absolute_difference_in_changes_between_members_as_percent_of_their_mean_size": 47.7}, "ωB97M-V on a cluster against r²SCAN+rVV10": {"on_each_member's_sign": {"agree": 5, "disagree": 0}, "on_each_pair's_order": {"agree": 8, "disagree": 0, "too_close_to_tell": 2}, "mean_difference": 0.12, "mean_absolute_difference_as_percent_of_the_mean_size": 14.1, "mean_absolute_difference_in_changes_between_members_as_percent_of_their_mean_size": 20.0}, "CCSD(T) on a cluster against r²SCAN+rVV10": {"on_each_member's_sign": {"agree": 4, "disagree": 0}, "on_each_pair's_order": {"agree": 6, "disagree": 0}, "mean_difference": 0.16, "mean_absolute_difference_as_percent_of_the_mean_size": 18.9, "mean_absolute_difference_in_changes_between_members_as_percent_of_their_mean_size": 23.8}}}, {"quantity": "the reaction energy, in eV", "methods_and_checks": [{"for": ["Si(100)-(2×1), with one NH₂ and one H on each dimer, and every NH₂ on the same side of the row; site 1; (*Si)₂(*SiH)Si(NH₂); bond to NH₂", "amorphous Si₃N₄ with 4.3 NH₂ and 4.3 NH per nm²; site 3; (*N)₃Si(NH₂); bond to NH₂", "α-cristobalite SiO₂(101) with 4.9 NH₂ per nm²; site 1; (*O)₃Si(NH₂); bond to NH₂", "α-cristobalite SiO₂(101) with 4.9 single silanols per nm²; site 1; (*O)₃Si(NH₂); bond to NH₂", "β-Si₃N₄(10-10) with 4.5 NH₂ and 4.5 NH per nm²; site 1; (*N)₃Si(NH₂); bond to NH₂"], "about": "Plane-wave PAW DFT on slabs in VASP 6.6.1, with no zero-point terms. A learned potential proposed the structures, r²SCAN+rVV10 converged them, and any other method is a single point on those. Where 17 saddles from the same search were set against experiments, mostly for small molecules on silicon and metals, r²SCAN+rVV10's energy from the gas was off by 0.38 eV on average (70% of their mean size), and too low in 16. Against seven measured activation energies of eliminations from silanes, halodisilanes and germanes in the gas, r²SCAN+rVV10 with zero-point terms was off by 0.18 eV on average (8%), and missed our mark on the changes between like reactions (0.28 eV off, or about 100% of their mean size). On those molecules ωB97M-V (7%) and CCSD(T) (5%) met our marks. The highest step of one atom's removal didn't predict the measured activation energies of eight whole etches of Si and SiO₂, and missed our mark. Three of those, all by halogens or their atoms, had a stage for which no path to a stable product was found, and the other five were off by 0.8 eV on average (about 80%). These checks, and any counts of repeated searches, are from calculations in our DFT code, another code. The quickest 26 of 28 steps that were searched afresh in both codes had the same sort of outcome, though in one a search found only a part of the path. Their r²SCAN+rVV10 barriers and other energies differed by a mean 0.018 eV (under 2%), and by at most 0.05 eV but for two reaction energies (0.13 and 0.28 eV), whose searches probably found different products. The other 2 weren't compared. RPBE has no dispersion term, so can put a state that dispersion binds, as it does a large adsorbed molecule, far too high. The methods' agreement is therefore also counted without it. A value “on a cluster” is a hybrid's on the slab, corrected to the named method on a cluster that is cut from it, and so isn't independent of that hybrid's."}, {"for": ["amorphous Si₂N₂O with 1.7 NH₂, 3.4 OH and 3.4 NH per nm²; site 2; (*N)(*O)₂Si(NH₂); bond to NH₂", "amorphous Si₃N₄ with 4.3 NH₂ and 4.3 NH per nm²; site 1; (*N)₃Si(NH₂); bond to NH₂", "amorphous Si₃N₄ with 4.3 NH₂ and 4.3 NH per nm²; site 2; (*N)₂(*NH)Si(NH₂); bond to NH₂"], "about": "Plane-wave PAW DFT on slabs in VASP 6.6.1, with no zero-point terms. A learned potential proposed the structures, r²SCAN+rVV10 converged them, and any other method is a single point on those. Where 17 saddles from the same search were set against experiments, mostly for small molecules on silicon and metals, r²SCAN+rVV10's energy from the gas was off by 0.38 eV on average (70% of their mean size), and too low in 16. Against seven measured activation energies of eliminations from silanes, halodisilanes and germanes in the gas, r²SCAN+rVV10 with zero-point terms was off by 0.18 eV on average (8%), and missed our mark on the changes between like reactions (0.28 eV off, or about 100% of their mean size). On those molecules ωB97M-V (7%) and CCSD(T) (5%) met our marks. The highest step of one atom's removal didn't predict the measured activation energies of eight whole etches of Si and SiO₂, and missed our mark. Three of those, all by halogens or their atoms, had a stage for which no path to a stable product was found, and the other five were off by 0.8 eV on average (about 80%). These checks, and any counts of repeated searches, are from calculations in our DFT code, another code. The quickest 26 of 28 steps that were searched afresh in both codes had the same sort of outcome, though in one a search found only a part of the path. Their r²SCAN+rVV10 barriers and other energies differed by a mean 0.018 eV (under 2%), and by at most 0.05 eV but for two reaction energies (0.13 and 0.28 eV), whose searches probably found different products. The other 2 weren't compared. RPBE has no dispersion term, so can put a state that dispersion binds, as it does a large adsorbed molecule, far too high. The methods' agreement is therefore also counted without it."}], "members": [{"member": "Si(100)-(2×1), with one NH₂ and one H on each dimer, and every NH₂ on the same side of the row; site 1; (*Si)₂(*SiH)Si(NH₂); bond to NH₂", "r²SCAN+rVV10": -0.84, "CCSD(T) on a cluster": -0.78, "HSE06-D3(BJ)": -0.74, "rev-vdW-DF2": -0.79, "RPBE": -0.91, "ωB97M-V on a cluster": -0.81}, {"member": "amorphous Si₂N₂O with 1.7 NH₂, 3.4 OH and 3.4 NH per nm²; site 2; (*N)(*O)₂Si(NH₂); bond to NH₂", "note": "Its own record lists a doubt.", "r²SCAN+rVV10": -0.92, "HSE06-D3(BJ)": -0.83, "rev-vdW-DF2": -0.83, "RPBE": -0.94}, {"member": "amorphous Si₃N₄ with 4.3 NH₂ and 4.3 NH per nm²; site 1; (*N)₃Si(NH₂); bond to NH₂", "note": "Its own record lists a doubt.", "r²SCAN+rVV10": -1.07, "HSE06-D3(BJ)": -0.96, "rev-vdW-DF2": -1.0, "RPBE": -1.15}, {"member": "amorphous Si₃N₄ with 4.3 NH₂ and 4.3 NH per nm²; site 2; (*N)₂(*NH)Si(NH₂); bond to NH₂", "note": "Its own record lists a doubt. In its adsorbed complex a proton is shared or has passed to a base. It's to the lowest product found.", "r²SCAN+rVV10": -1.01, "HSE06-D3(BJ)": -0.89, "rev-vdW-DF2": -0.92, "RPBE": -1.11}, {"member": "amorphous Si₃N₄ with 4.3 NH₂ and 4.3 NH per nm²; site 3; (*N)₃Si(NH₂); bond to NH₂", "note": "Its own record lists a doubt.", "r²SCAN+rVV10": -1.06, "CCSD(T) on a cluster": -0.99, "HSE06-D3(BJ)": -0.95, "rev-vdW-DF2": -0.98, "RPBE": -1.18, "ωB97M-V on a cluster": -1.0}, {"member": "α-cristobalite SiO₂(101) with 4.9 NH₂ per nm²; site 1; (*O)₃Si(NH₂); bond to NH₂", "note": "Its own record lists a doubt. It's to the lowest product found. The path's own is -0.71 eV in r²SCAN+rVV10.", "r²SCAN+rVV10": -0.85, "HSE06-D3(BJ)": -0.76, "rev-vdW-DF2": -0.75, "RPBE": -0.91}, {"member": "α-cristobalite SiO₂(101) with 4.9 single silanols per nm²; site 1; (*O)₃Si(NH₂); bond to NH₂", "r²SCAN+rVV10": -0.73, "HSE06-D3(BJ)": -0.64, "rev-vdW-DF2": -0.62, "RPBE": -0.84, "ωB97M-V on a cluster": -0.68}, {"member": "β-Si₃N₄(10-10) with 4.5 NH₂ and 4.5 NH per nm²; site 1; (*N)₃Si(NH₂); bond to NH₂", "note": "Its own record lists a doubt. It's to the lowest product found. The path's own is -1.03 eV in r²SCAN+rVV10.", "r²SCAN+rVV10": -1.14, "HSE06-D3(BJ)": -1.01, "rev-vdW-DF2": -1.03, "RPBE": -1.19}], "agreement": {"margin": 0.03, "all methods but CCSD(T) on a cluster and RPBE and ωB97M-V on a cluster": {"on_each_member's_sign": {"agree": 8, "disagree": 0}, "on_each_pair's_order": {"agree": 25, "disagree": 0, "too_close_to_tell": 3}}, "all methods": {"on_each_member's_sign": {"agree": 8, "disagree": 0}, "on_each_pair's_order": {"agree": 22, "disagree": 0, "too_close_to_tell": 6}}, "HSE06-D3(BJ) against r²SCAN+rVV10": {"on_each_member's_sign": {"agree": 8, "disagree": 0}, "on_each_pair's_order": {"agree": 26, "disagree": 0, "too_close_to_tell": 2}, "mean_difference": 0.105, "mean_absolute_difference_as_percent_of_the_mean_size": 11.0, "mean_absolute_difference_in_changes_between_members_as_percent_of_their_mean_size": 10.5}, "rev-vdW-DF2 against r²SCAN+rVV10": {"on_each_member's_sign": {"agree": 8, "disagree": 0}, "on_each_pair's_order": {"agree": 25, "disagree": 0, "too_close_to_tell": 3}, "mean_difference": 0.0875, "mean_absolute_difference_as_percent_of_the_mean_size": 9.2, "mean_absolute_difference_in_changes_between_members_as_percent_of_their_mean_size": 14.3}, "RPBE against r²SCAN+rVV10": {"on_each_member's_sign": {"agree": 8, "disagree": 0}, "on_each_pair's_order": {"agree": 23, "disagree": 0, "too_close_to_tell": 5}, "mean_difference": -0.0762, "mean_absolute_difference_as_percent_of_the_mean_size": 8.0, "mean_absolute_difference_in_changes_between_members_as_percent_of_their_mean_size": 23.8}, "ωB97M-V on a cluster against r²SCAN+rVV10": {"on_each_member's_sign": {"agree": 3, "disagree": 0}, "on_each_pair's_order": {"agree": 3, "disagree": 0}, "mean_difference": 0.0467, "mean_absolute_difference_as_percent_of_the_mean_size": 5.3, "mean_absolute_difference_in_changes_between_members_as_percent_of_their_mean_size": 9.1}, "CCSD(T) on a cluster against r²SCAN+rVV10": {"on_each_member's_sign": {"agree": 2, "disagree": 0}, "on_each_pair's_order": {"agree": 1, "disagree": 0}, "mean_difference": 0.065, "mean_absolute_difference_as_percent_of_the_mean_size": 6.8, "mean_absolute_difference_in_changes_between_members_as_percent_of_their_mean_size": 4.5}}}]}